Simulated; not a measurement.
{"formula": "Lu3HgN", "space_group": "Pm-3m", "property": "orbital make-up of the electronic states", "method": {"name": "r²SCAN, with Löwdin's projections of the states", "program": "our DFT code", "known_error": "In our tests on 61 crystals, our DFT code and VASP agreed within 0.05 eV on a centre and 1 point on a share nine times in ten, but another choice of orbitals often changes a share by 10 to 60% of itself, and typically moves a centre by 0.1 eV, or by 0.3 for an early metal's d and 0.7 for a metal's p."}, "notes": ["Our DFT code projects the states on free atoms' orbitals, made orthogonal by Löwdin's method, and our own script averages over energy, so counts and shares are approximate.", "A shell's centre is the mean energy of the middle 80% of its filled states, over all its element's atoms, and its marks are the means around their 10% and 90% points. Its count includes its share of the bonds, so a formally empty shell has one too.", "What a shell has below the lowest energy that is counted, as in the 2s bands of N, O and F, is left out, so its count can be short.", "Energies are from the Fermi level, and states are counted down to −12 eV, or −17 for Hg 5d. A shell may have gaps between its marks, so its centre is a mean and needn't be a level. Weight in a distant band can pull a mark far out, and the centre too.", "Densities of states are of both spins, and are converged to about 5%, except beside narrow peaks and in dips. Those at the Fermi level are averaged over about 0.1 eV, so beside a steep edge they take in its tail.", "The rest of the states lies in shells that aren't named, such as most elements' outer s, or in no orbital, as between the atoms. Most metals' empty p shells aren't projected on, so their neighbours' counts and shares take in part of that weight.", "The d shell of Lu is wide enough to take in part of the neighbours' states, so its weight in the filled states and at the Fermi level can be too high.", "r²SCAN puts Lu's filled 4f levels too high, so their centre is too shallow.", "These states are calculated without spin–orbit coupling, which would split Hg 5d and Lu 4f."], "caution": "The crystal's structure or ground state is in some doubt; see the notes after the results.", "values": {"filled_shells": {"Lu 5d": {"electrons_per_atom": 2.1, "centre_eV": -2.26, "lower_mark_eV": -5.9, "upper_mark_eV": -0.4}, "Lu 4f": {"electrons_per_atom": 14.0, "centre_eV": -4.95, "lower_mark_eV": -5.1, "upper_mark_eV": -4.8}, "Hg 5d": {"electrons_per_atom": 9.8, "centre_eV": -7.21, "lower_mark_eV": -7.3, "upper_mark_eV": -7.0}, "N 2p": {"electrons_per_atom": 4.1, "centre_eV": -4.34, "lower_mark_eV": -5.8, "upper_mark_eV": -2.8}}, "states_at_the_fermi_level_per_eV_per_atom": 0.09, "mean_states_per_eV_per_atom_in_ranges_from_the_fermi_level": {"−1.5 to 0 eV": 0.56, "−0.3 to 0 eV": 0.2, "0 to 0.3 eV": 0.16, "0 to 1.5 eV": 0.34}, "shares_at_the_fermi_level_percent": {"Lu 5d": 92, "Hg 5d": 4, "the rest": 4}, "states_at_the_fermi_level_per_eV_per_atom_of_its_element": {"Lu 5d": 0.14, "Lu 4f": 0.0, "Hg 5d": 0.017, "N 2p": 0.002}}, "structure": {"cell": {"a": 4.638}, "sites": [["Lu", "3c", 0, 0.5, 0.5], ["Hg", "1a", 0, 0, 0], ["N", "1b", 0.5, 0.5, 0.5]], "relaxed_in": "r²SCAN", "starting_structure": "a calculated one from the Alexandria database"}, "ground_state": {"method": "r²SCAN", "program": "our DFT code", "energy_above_hull_meV_per_atom": 16, "magnetic_order": "none"}, "notes_on_the_results": {"notes": ["Within 1.5 eV of the Fermi level the density of states, per eV and atom and averaged over about 0.1 eV, is highest (1.75) at −0.45 eV. It stays above half of that from −0.58 to −0.33 eV. Within 1.5 eV of the Fermi level it is lowest (0.081) at +0.05 eV.", "The remaining notes are on the crystal's structure and ground state.", "The crystal lies 16 meV per atom above another structure of this formula, one built by analogy with a form of La₃HgN, in space group I4/mcm.", "The ground state's bands, in r²SCAN, touch or overlap only slightly, and that functional can close a real gap."]}, "run_times": {"this_property": ["Our DFT code, r²SCAN single point with density of states (5 atoms, 8×8×8 k-mesh, 14×14×14 k-mesh for the density of states): 34 s on 4 vCPUs (Intel Xeon)."]}}